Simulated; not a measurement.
{"formula": "Cu2AuGe4", "space_group": "C2/m", "property": "Mössbauer parameters", "of": {"nucleus": "197Au"}, "method": {"name": "r²SCAN", "program": "dft", "known_error": "Those of linear gold(I) were 11 to 38% too small, and those of square-planar gold(III) up to 1.9 mm/s off, most of all where the measured one is near zero."}, "notes": ["Spin–orbit coupling is left out, which can move the gradients at and beside Au. In our tests it moved some heavy elements' by next to nothing, and Bi's in Bi₂Se₃ by over half.", "The line was fitted to shifts from −1.47 to +2.45 mm/s, so one outside that range may be further off."], "values": {"sites": {"Au": {"isomer_shift_mm_per_s": null, "quadrupole_splitting_mm_per_s": -1.46, "Vzz_1e21_V_per_m2": -13.7, "asymmetry": 0.06, "Vzz_axis": "towards a neighbouring Cu"}}}, "structure": {"cell": {"a": 6.942, "b": 4.016, "c": 8.873, "beta": 104.65}, "sites": [["Cu", "4i", 0.1003, 0, 0.3037], ["Au", "2a", 0, 0, 0], ["Ge", "4i", 0.1998, 0, 0.5947], ["Ge", "4i", 0.3886, 0, 0.1656]], "relaxed_in": "r²SCAN", "starting_structure": "a calculated one from the Alexandria database"}, "ground_state": {"method": "r²SCAN", "program": "dft", "energy_above_hull_meV_per_atom": 158, "magnetic_order": "none"}, "notes_on_the_results": {"notes": ["The parameters are for atoms at rest. Velocities are for the γ ray of 77.3 keV. The splitting has the sign of eQVzz, for the ground level's tabulated quadrupole moment Q of +547 mb (Stone, IAEA, INDC(NDS)-0833, 2021).", "At Au the isomer shift comes out as +3.19 mm/s.", "By Löwdin's projections in the DFT code, Au's d orbitals hold 9.56 electrons, and dxy + dx²−y² − (dxz + dyz)/2 − dz² is +0.01, with z along the axis of Vzz. These counts move charge from anions to cations, so they compare only between sites with like neighbours, and to about 0.03 electron. A positive imbalance makes Vzz more positive, but uneven p orbitals, which aren't counted, often outweigh it.", "The isomer shift is against a source in Pt, from the density at the nucleus by a straight line that is fitted to the measured shifts of 12 sites. It misses those by nearly a fifth of their range, so the shift isn't given as a value.", "The remaining notes are on the crystal's structure and ground state.", "The crystal's structure is within 0.1 Å of space group R-3m."]}, "run_times": {"this_property": ["r²SCAN single point with electric field gradients (7 atoms, 3,200 k-points): 61 s on 16 vCPUs (Intel Xeon).", "r²SCAN single point with electric field gradients on a coarser k-mesh as a check (7 atoms, 1,536 k-points): 1.7 min on 4 vCPUs (Intel Xeon).", "r²SCAN single point (7 atoms, 720 k-points): 46 s on 4 vCPUs (AMD EPYC).", "Together these used 26 vCPU-minutes."]}}